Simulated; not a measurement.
{"property": "hyperfine couplings of a paramagnetic defect, as ESR and ENDOR would see them", "host": "α-quartz SiO₂", "formula": "SiO2", "defect": "P on a site of Si", "symbol": "P_Si", "charge": 0, "spin_S": "1/2", "method": "Every coupling is calculated by DFT, and not measured, in the plane-wave PAW program VASP 6.6.1 (a patched build), with the tensors as in Szász, Hornos, Marsman and Gali (Phys. Rev. B 88, 075202). Each is under its method's name: the screened hybrid HSE06; DD-PBE0, an unscreened hybrid with a share of 1/ε∞ = 0.417 of exact exchange (with ε∞ from r²SCAN in our DFT code); the meta-GGA r²SCAN; or the GGA PBEsol. With less exact exchange a trapped carrier tends to spread further. The cell has 144 sites, on r²SCAN's lattice from our DFT code, with the Γ point alone, a cutoff of 400 eV and the PAW files O, P_GW and Si_GW. The starting structure and the spin came from an earlier search over sites, shapes and spins, in r²SCAN and HSE06 in our DFT code. HSE06 relaxed it at that spin, aiming at forces under 0.05 eV/Å. Each method was then made self-consistent at that one structure and spin, from HSE06's orbitals. The contact term includes VASP's perturbative term for the core's polarisation at O, which VASP finds with a GGA's potential in every method. It leaves out the frozen core's polarisation at P and Si. The calculation is scalar-relativistic, with no spin–orbit coupling, and so has no g shift and no orbital term. It has no vibrations either. Nuclear spins, moments and abundances are from EasySpin's table, after Stone (IAEA INDC(NDS)-0658 and 0650).", "lab_check": "For nuclei other than transition-metal guests' own, the method passed its check against 73 measured couplings of 45 centres: HSE06's median error in a coupling's size was 7%, with 65 within 30%. DD-PBE0's was 7%, r²SCAN's 10% and PBEsol's 19%. HSE06's median error in 16 measured quadrupole couplings' sizes was 8%, and 58 of 71 centres had the point group of their source's model. Signs weren't checked, and many of the measured values were read from abstracts or from others' tables. Another 8 measured centres have no finished calculation.", "known_error": "In tests in HSE06 on a few centres, the largest coupling of the atom with the most spin changed by up to 7% in a cell twice as large (5 centres, in SiC, AlN, Si₃N₄ and HfO₂), by up to 3% with a higher cutoff and finer grids (9 centres), and by under 1% when relaxed further (10). In the first two of those tests, weaker couplings changed by up to 11% and 6%. All of those were at the Γ point. For five more centres in smaller cells of InGaZnO₄, In₂O₃ and ZnO, three of them at a mean-value point, the higher cutoff and finer grids changed none by over 4%. In narrower gaps the spin reaches further, and the errors are larger: for Se⁺ in Si, in PBEsol, 512 sites on a mesh changed the nearest Si's coupling by about 20%, and a weaker one by over a factor of two. Each PAW file was tested on a few small radicals or free ions, against all-electron X2C in PySCF in the same functional, with the coupling's operator by our own code. Each isotope below has VASP's error in a for the worst test with s-like spin, and for the worst with pure p or d spin, whose a comes from polarisation alone, where there was such a test. Those errors are percentages of the all-electron HSE06 value, and a positive one lies on the side away from zero. With p or d spin, much of r²SCAN's and PBEsol's difference from HSE06 in a is this error in the core's treatment, so b and the atoms' spins compare the functionals more fairly. The field gradients weren't tested in that way. Quadrupole couplings of B, Zn, Ga, Ge and In may be somewhat off. Searching 61 defects again, with three times the random moves, found a lower state at 7 of their 183 stable charges (4%).", "definitions": "Couplings are for H = S·A·I, with the state's whole spin S, and include the sign of the isotope's magnetic moment. The isotropic part a is the contact term. The axial part b is half of the dipolar principal value of largest size, so an axial tensor has a + 2b along its axis and a − b across it. At g = 2, 28.0 MHz splits a line by 1 mT. Vzz is the electric field gradient's principal value of largest size, and η is |Vxx − Vyy|/|Vzz|. In the methods other than HSE06, b and Vzz are from the principal values whose axes lie nearest to HSE06's. An atom's spin is the net spin, in electrons, of all the space that is nearer to it than to any other atom, so a vacancy's is shared among its neighbours. The parts by angular momentum are those within its PAW sphere, which misses much of a diffuse orbital and can take in some of a neighbour's. Places are in Å from the defect's middle. They and the axes are in the Cartesian frame of the primitive cell below. A small v is a vacancy.", "notes": ["In the search this charge was never the lowest, at any Fermi level in the gap, so it would be seen only out of equilibrium, as after light or irradiation."], "structure_in_HSE06": {"in_words": "One P lies on a 4-fold site of Si, with 4 O at 1.59 to 1.67 Å.", "atoms_as_element_x_y_z_spin": ["P 0.00 0.00 0.00 0.53", "O 1.45 0.32 0.58 0.03", "O -0.45 1.42 -0.57 0.03", "O 0.47 -0.63 -1.47 0.18", "O -0.79 0.08 1.47 0.18"]}, "spin_on_all_atoms_by_element": {"HSE06": {"O": 0.46, "P": 0.53, "Si": 0.01}, "DD-PBE0": {"O": 0.45, "P": 0.54, "Si": 0.01}, "r²SCAN": {"O": 0.46, "P": 0.53, "Si": 0.01}, "PBEsol": {"O": 0.48, "P": 0.5, "Si": 0.02}}, "isotopes": {"³¹P": {"I": "1/2", "γ/2π_MHz/T": 17.251, "natural_abundance_percent": 100.0, "tests_on_radicals": {"with s-like spin": {"all_electron_a_in_HSE06_MHz": 1159, "VASP's_error_percent": {"HSE06": 2, "r²SCAN": -4, "PBEsol": 3}}, "with pure p spin": {"all_electron_a_in_HSE06_MHz": 131, "VASP's_error_percent": {"HSE06": 14, "r²SCAN": -21, "PBEsol": 31}}, "VASP's_error_in_b_in_HSE06_percent": -1}}, "¹⁷O": {"I": "5/2", "γ/2π_MHz/T": -5.774, "Q_barn": -0.0256, "natural_abundance_percent": 0.038, "tests_on_radicals": {"with s-like spin": {"all_electron_a_in_HSE06_MHz": -275, "VASP's_error_percent": {"HSE06": 3, "r²SCAN": 15, "PBEsol": 6}}, "with pure p spin": {"all_electron_a_in_HSE06_MHz": -58.8, "VASP's_error_percent": {"HSE06": 5, "r²SCAN": 69, "PBEsol": 19}}, "VASP's_error_in_b_in_HSE06_percent": 2}}, "²⁹Si": {"I": "1/2", "γ/2π_MHz/T": -8.465, "natural_abundance_percent": 4.6832, "tests_on_radicals": {"with s-like spin": {"all_electron_a_in_HSE06_MHz": -416, "VASP's_error_percent": {"HSE06": 1, "r²SCAN": -5, "PBEsol": 2}}, "with pure p spin": {"all_electron_a_in_HSE06_MHz": -145, "VASP's_error_percent": {"HSE06": 3, "r²SCAN": -15, "PBEsol": 8}}, "VASP's_error_in_b_in_HSE06_percent": -1}}}, "about_the_shells": "No symmetry was imposed on the runs. The approximate point group has those of the crystal's operations that keep the nearby atoms within 0.07 Å (0.2 Å in a flexible network, if its bonds match), and the main spins and their couplings within 15%, in HSE06 or on a mesh if one was run. Spins and tensors are averaged over it, since the supercell and its k-point often have less symmetry than the defect. Where they split like nuclei by more than that, the group found is too low. A shell is the nuclei of one element that lie about as far from the defect's middle and whose principal values match within about 5% of the largest, by symmetry or by chance. Its values are their mean, and its place, neighbours and axis are those of one of them. Only the defect's own atoms, those with the most spin and the most strongly coupled are given, and none that lies nearly as close to the defect's image in the next cell. The values are for one frozen structure, whose spin can be gathered on fewer atoms than ESR finds. A real centre that hops or tunnels between like distortions shows their average, and one on another of the host's sites may differ.", "approximate_point_group": "C2", "shells": [{"nucleus": "³¹P", "count": 1, "role": "the defect's own and the one with the most spin in HSE06", "place_Å": "0.00 0.00 0.00", "neighbours": "4 O at 1.59 to 1.67 Å", "spin_on_each_atom": {"HSE06": 0.531, "DD-PBE0": 0.543, "r²SCAN": 0.53, "PBEsol": 0.502}, "spin_in_its_sphere_in_HSE06": {"s": 0.14, "p": 0.175, "d": 0.045}, "isotropic_a_MHz": {"HSE06": 3142, "DD-PBE0": 3209, "r²SCAN": 3125, "PBEsol": 3002}, "axial_b_MHz": {"HSE06": 138, "DD-PBE0": 146, "r²SCAN": 134, "PBEsol": 120}, "principal_values_in_HSE06_MHz": [3417, 3024, 2984], "axis_of_b_in_HSE06": "0.50 0.87 0.00"}, {"nucleus": "¹⁷O", "count": 2, "place_Å": "-0.79 0.08 1.47", "from_the_nearest_atom_with_the_most_spin_Å": 1.67, "neighbours": "1 Si at 1.62 Å and 1 P at 1.67 Å", "spin_on_each_atom": {"HSE06": 0.177, "DD-PBE0": 0.177, "r²SCAN": 0.176, "PBEsol": 0.177}, "spin_in_its_sphere_in_HSE06": {"s": 0.016, "p": 0.132}, "isotropic_a_MHz": {"HSE06": -144, "DD-PBE0": -150, "r²SCAN": -151, "PBEsol": -136}, "core's_part_of_a_in_HSE06_MHz": 21.7, "axial_b_MHz": {"HSE06": -29.2, "DD-PBE0": -29.5, "r²SCAN": -29.6, "PBEsol": -27.9}, "principal_values_in_HSE06_MHz": [-202, -115, -113], "axis_of_b_in_HSE06": "-0.10 0.56 0.82", "quadrupole_coupling_eQVzz/h_MHz": {"HSE06": -6.15, "DD-PBE0": -6.28, "r²SCAN": -5.94, "PBEsol": -5.8}, "η_in_HSE06": 0.48}, {"nucleus": "¹⁷O", "count": 2, "place_Å": "1.45 0.32 0.58", "from_the_nearest_atom_with_the_most_spin_Å": 1.59, "neighbours": "1 P at 1.59 Å and 1 Si at 1.63 Å", "spin_on_each_atom": {"HSE06": 0.026, "DD-PBE0": 0.025, "r²SCAN": 0.025, "PBEsol": 0.029}, "spin_in_its_sphere_in_HSE06": {"s": 0.002, "p": 0.017}, "isotropic_a_MHz": {"HSE06": -20.4, "DD-PBE0": -18.6, "r²SCAN": -23.2, "PBEsol": -24.4}, "core's_part_of_a_in_HSE06_MHz": 2.81, "axial_b_MHz": {"HSE06": -4.36, "DD-PBE0": -4.28, "r²SCAN": -4.21, "PBEsol": -4.47}, "principal_values_in_HSE06_MHz": [-29.1, -16.2, -15.8], "axis_of_b_in_HSE06": "0.63 0.77 0.09", "quadrupole_coupling_eQVzz/h_MHz": {"HSE06": -7.73, "DD-PBE0": -7.87, "r²SCAN": -7.53, "PBEsol": -7.35}, "η_in_HSE06": 0.36}, {"nucleus": "¹⁷O", "count": 2, "place_Å": "-2.44 1.21 3.06", "from_the_nearest_atom_with_the_most_spin_Å": 4.09, "neighbours": "2 Si at 1.61 to 1.62 Å", "spin_on_each_atom": {"HSE06": 0.01, "DD-PBE0": 0.009, "r²SCAN": 0.011, "PBEsol": 0.013}, "spin_in_its_sphere_in_HSE06": {"s": 0.001, "p": 0.007}, "isotropic_a_MHz": {"HSE06": -4.95, "DD-PBE0": -4.56, "r²SCAN": -6.03, "PBEsol": -6.29}, "core's_part_of_a_in_HSE06_MHz": 1.28, "axial_b_MHz": {"HSE06": -1.8, "DD-PBE0": -1.66, "r²SCAN": -1.95, "PBEsol": -2.06}, "principal_values_in_HSE06_MHz": [-8.54, -3.2, -3.1], "axis_of_b_in_HSE06": "0.76 -0.39 -0.52", "quadrupole_coupling_eQVzz/h_MHz": {"HSE06": -5.04, "DD-PBE0": -5.13, "r²SCAN": -4.81, "PBEsol": -4.77}, "η_in_HSE06": 0.28}, {"nucleus": "²⁹Si", "count": 2, "place_Å": "-2.35 0.10 1.89", "from_the_nearest_atom_with_the_most_spin_Å": 3.02, "neighbours": "4 O at 1.61 to 1.62 Å", "spin_on_each_atom": {"HSE06": 0.004, "DD-PBE0": 0.003, "r²SCAN": 0.004, "PBEsol": 0.005}, "spin_in_its_sphere_in_HSE06": {"d": 0.002}, "isotropic_a_MHz": {"HSE06": 3.1, "DD-PBE0": 4.63, "r²SCAN": 3.32, "PBEsol": 0.6}, "axial_b_MHz": {"HSE06": -1.09, "DD-PBE0": -1.04, "r²SCAN": -1.06, "PBEsol": -1.11}, "principal_values_in_HSE06_MHz": [4.57, 3.81, 0.93], "axis_of_b_in_HSE06": "0.93 0.31 0.19"}, {"nucleus": "²⁹Si", "count": 2, "place_Å": "2.50 -0.05 1.77", "from_the_nearest_atom_with_the_most_spin_Å": 3.06, "neighbours": "4 O at 1.60 to 1.63 Å", "spin_on_each_atom": {"HSE06": 0.001, "DD-PBE0": 0.001, "r²SCAN": 0.001, "PBEsol": 0.002}, "spin_in_its_sphere_in_HSE06": {"d": 0.001}, "isotropic_a_MHz": {"HSE06": 0.5, "DD-PBE0": 0.85, "r²SCAN": 0.39, "PBEsol": -0.34}, "axial_b_MHz": {"HSE06": 0.26, "DD-PBE0": 0.24, "r²SCAN": 0.26, "PBEsol": 0.29}, "principal_values_in_HSE06_MHz": [1.02, 0.38, 0.11], "axis_of_b_in_HSE06": "-0.54 0.39 0.75"}, {"nucleus": "²⁹Si", "count": 2, "place_Å": "-1.36 2.27 3.64", "from_the_nearest_atom_with_the_most_spin_Å": 4.5, "neighbours": "4 O at 1.60 to 1.62 Å", "spin_on_each_atom": {"HSE06": 0.0, "DD-PBE0": 0.0, "r²SCAN": 0.0, "PBEsol": 0.0}, "isotropic_a_MHz": {"HSE06": 0.65, "DD-PBE0": 0.61, "r²SCAN": 0.65, "PBEsol": 0.71}, "axial_b_MHz": {"HSE06": -0.18, "DD-PBE0": -0.18, "r²SCAN": -0.18, "PBEsol": -0.19}, "principal_values_in_HSE06_MHz": [0.85, 0.81, 0.28], "axis_of_b_in_HSE06": "-0.19 0.65 0.74"}, {"nucleus": "²⁹Si", "count": 1, "place_Å": "-2.30 -4.02 0.00", "from_the_nearest_atom_with_the_most_spin_Å": 4.63, "neighbours": "4 O at 1.61 Å", "spin_on_each_atom": {"HSE06": 0.0, "DD-PBE0": 0.0, "r²SCAN": 0.0, "PBEsol": 0.0}, "isotropic_a_MHz": {"HSE06": -0.11, "DD-PBE0": -0.03, "r²SCAN": -0.13, "PBEsol": -0.4}, "axial_b_MHz": {"HSE06": -0.21, "DD-PBE0": -0.22, "r²SCAN": -0.21, "PBEsol": -0.21}, "principal_values_in_HSE06_MHz": [-0.53, 0.11, 0.1], "axis_of_b_in_HSE06": "0.50 0.87 0.00"}], "agreement_between_methods": {"about": "Each is against HSE06. The overlap is 1 − Σ|s − s′|/Σ(|s| + |s′|) over all atoms, and is 1 where their spins are the same. The counts and the mean are over the shells above that have a principal value of 5 MHz or more in HSE06, and the mean is of the changes' sizes, in the principal value whose axis lies nearest to that of HSE06's largest.", "DD-PBE0": {"overlap_of_the_atoms'_spins": 0.99, "shells_with_the_same_sign_of_a": "4 of 4", "same_strongest_shell": true, "mean_change_in_the_largest_principal_value_percent": 5}, "r²SCAN": {"overlap_of_the_atoms'_spins": 0.99, "shells_with_the_same_sign_of_a": "4 of 4", "same_strongest_shell": true, "mean_change_in_the_largest_principal_value_percent": 7}, "PBEsol": {"overlap_of_the_atoms'_spins": 0.97, "shells_with_the_same_sign_of_a": "4 of 4", "same_strongest_shell": true, "mean_change_in_the_largest_principal_value_percent": 12}}, "host_crystal": {"space_group": "P3_221", "primitive_cell_Å": ["4.9192 0.0000 0.0000", "-2.4596 4.2602 0.0000", "0.0000 0.0000 5.4160"], "supercell_matrix": [[-2, 1, 0], [-2, -3, 0], [2, 1, 2]], "nearest_image_Å": 13}, "run_times": ["a rough start in PBEsol or PBEsol+U, an HSE06 relaxation, and the couplings in HSE06 and then in the three other methods, in VASP (144 atoms): 3,976 s on 16 vCPUs (AMD EPYC)."]}